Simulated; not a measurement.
{"formula": "MnPt3Se8", "space_group": "R-3m", "property": "electric field gradients and quadrupole couplings", "method": {"name": "r²SCAN+rVV10", "program": "dft", "known_error": "In our tests on 74 crystals, none a known magnet or with a U, 83 quadrupole couplings lay typically 10% from the measured ones, but small ones can be far off, and in four salts with nearly degenerate d orbitals Fe's Mössbauer splittings were mostly 1.6 to 3 times too large."}, "notes": ["The gradients are for atoms at rest. Vzz is the tensor's principal value of largest size. A coupling is the size of eQVzz/h, for the isotope's tabulated quadrupole moment Q (Stone, IAEA, INDC(NDS)-0833, 2021). A site's number counts its element's sites in the structure's order.", "Spin–orbit coupling is left out, which can move the gradients at and beside Pt. In our tests it moved some heavy elements' by next to nothing, and Bi's in Bi₂Se₃ by over half.", "The gradients are those of the magnetic state, whose order, uneven filling of the orbitals or slight distortion can give a site a gradient or an asymmetry that the structure's symmetry forbids. Where it makes a site's atoms differ, the largest is given. An NQR line leaves out the hyperfine field of that order, which would split it.", "The remaining notes are on the crystal's structure and ground state.", "r²SCAN+rVV10 can choose the wrong magnetic order, or give one to a crystal that really has none."], "caution": "Some of these results are doubtful; see the notes after them.", "structure": {"cell": {"a": 7.307, "c": 17.502}, "sites": [["Mn", "3a", 0, 0, 0], ["Pt", "9e", 0.5, 0, 0], ["Se", "6c", 0, 0, 0.2569], ["Se", "18h", 0.1659, 0.8341, 0.0774]], "relaxed_in": "r²SCAN+rVV10", "starting_structure": "a calculated one from the Alexandria database"}, "values": {"sites": {"Mn": {"Vzz_1e21_V_per_m2": 1.36, "asymmetry": 0.01, "Vzz_axis": "along c", "isotope": "55Mn", "quadrupole_coupling_size_MHz": 10.8, "highest_NQR_line_MHz": 3.25}, "Pt": {"Vzz_1e21_V_per_m2": null}, "Se1": {"Vzz_1e21_V_per_m2": -7.78, "asymmetry": 0.0}, "Se2": {"Vzz_1e21_V_per_m2": -13.5, "asymmetry": 0.44}}}, "ground_state": {"method": "r²SCAN+rVV10", "program": "dft", "energy_above_hull_meV_per_atom": 28, "magnetic_order": "antiferromagnetic"}, "notes_on_the_results": {"notes": ["In 10²¹ V/m², Vzz comes out as −6.5 (asymmetry 0.80) at Pt. That isn't given as a value, since it's what is left of large parts that cancel, on which our codes have disagreed.", "By Löwdin's projections, Mn's d orbitals hold 5.40 electrons, and dxy + dx²−y² − (dxz + dyz)/2 − dz² is −0.01, with z along the axis of Vzz. These counts move charge from anions to cations, so they compare only between sites with like neighbours, and to about 0.03 electron. A positive imbalance makes Vzz more positive, but uneven p orbitals, which aren't counted, often outweigh it.", "Where the asymmetry is near 1, Vzz's sign and axis say little.", "The remaining notes are on the crystal's structure and ground state.", "Calculated moments can open a gap as narrow as this crystal's in one that is really a metal, as r²SCAN's do in TaSe₂, though a real gap may also be wider."]}, "run_times": {"this_property": ["r²SCAN+rVV10 single point with electric field gradients (24 atoms, 216 k-points, spin-polarised): 1.7 min on 16 vCPUs (AMD EPYC).", "r²SCAN+rVV10 single point (24 atoms, 216 k-points, spin-polarised): 2.7 min on 16 vCPUs (AMD EPYC).", "Together these used 70 vCPU-minutes."]}}